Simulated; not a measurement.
{"reaction": "TiCp2Me2 + NH3 → TiCp2Me(NH2) + CH4", "what": "Exchange of Me in bis(cyclopentadienyl)dimethyltitanium with NH3, in the gas", "ligands": {"Cp": "cyclopentadienyl", "Me": "methyl", "NH2": "amido"}, "about": "Each species is calculated as one uncharged molecule in vacuum, in its lowest form found, whatever its form in a real solid, liquid or vapour. Molecules are chosen to fill series, and some have never been made.", "series": ["Exchange of Me in MCp2Me2 with NH3, in the gas", "Exchange of Me in TiCp2Me2 with a co-reactant, in the gas"], "method": {"program": "The DFT code, in Gaussian basis sets, with all electrons and scalar relativity (X2C).", "structures": "Shapes, conformers and spins were searched with the learned potential OrbMol-v2. The lowest few of each spin were then relaxed in PBE0-D3(BJ), which also gave the harmonic vibrations. That used x2c-TZVPPall on C and H, and the energies' basis on other atoms.", "energies": "Single points on those structures, each with a search for lower electronic states, in x2c-TZVPPall (quadruple zeta from K on) with added diffuse functions, and with no counterpoise correction. Open shells are unrestricted, and so is a singlet where that lowers it. Each species has the spin that is lowest in ωB97M-V, which is the main method. ωB97M(2) is a double hybrid.", "CCSD(T)": "On restricted Hartree–Fock orbitals, in x2c-TZVPPall, plus MP2's change on going to x2c-QZVPPall with added diffuse functions. Hf to Hg instead have cc-pwCVTZ-PP and cc-pwCVQZ-PP, with core potentials. The valence is correlated, with any shells just under it, and the rest is frozen. It isn't extrapolated to a complete basis.", "thermal_terms": "An ideal gas at 1 bar, of rigid rotors with PBE0-D3(BJ)'s unscaled harmonic vibrations. The entropy of modes under about 100 cm⁻¹ is damped by Grimme's formula. Only one conformer counts, so entropies and free energies of floppy molecules are rough. All the methods share these terms, and the spin–orbit shift.", "charges_and_bond_orders": "Intrinsic charges and spin populations come from the DFT code's own form of intrinsic atomic orbitals, and bond orders are Wiberg–Mayer indices in similar orbitals.", "spin_orbit_coupling": "Only degenerate radicals' first-order lowering is counted, from their PBE0 orbitals, or for a free atom from the DFT code's built-in PBE atom."}, "check_against_measurements": "This reaction counts as unchecked, as the check had too few cases like it. On 30 measured exchange enthalpies (nearly all the mean, per ligand, of replacing all of a centre's halides, methyls or hydrides with HF or water), ωB97M-V is off by a mean of 5 kJ/mol (11%), and passes the marks that were set beforehand.", "check_of_the_search": "Of 139 random reactions that were searched again, with 2.5 times the effort and other random starts, 0 of 263 species and 2 of 32 saddles came out over 4 kJ/mol lower. The largest fall in a barrier was 41 kJ/mol (13%). The reaction enthalpies moved by a mean of 0.1 kJ/mol (0.04%). That leaves out 1 whose repeat hadn't ended.", "products_less_reactants": {"enthalpy_at_298_K_kJ_per_mol": {"ωB97M-V": -92.5, "PBE0-D3(BJ)": -95.4, "r²SCAN-D4": -104.6, "ωB97M(2)": -103.0, "CCSD(T)": -102.5}, "agreement": "The 5 values agree on its sign. They span 12 kJ/mol, or 13% of ωB97M-V's.", "its_parts_kJ_per_mol": {"ωB97M-V electronic energy": -94.4, "spin–orbit shift": 0.0, "PBE0-D3(BJ) zero-point energy": 3.6, "heating to 298 K": -1.7}, "PBE0-D3(BJ)_entropy_at_298_K_J_per_mol_K": -19, "ωB97M-V_Gibbs_energy_at_1_bar_kJ_per_mol": {"298 K": -87, "500 K": -83, "700 K": -79}, "D3(BJ)_dispersion's_part_of_PBE0's_value_kJ_per_mol": 2.3}, "barrier": {"path": "One step, in the reactant's spin, in which one molecule of the co-reactant binds to the centre, and passes a hydrogen to the leaving ligand's donor atom. No other mechanism was searched, and one may be faster. Any complex of the two reactants isn't calculated here. Where a Lewis acid meets a base such as NH3 or H2O, the barrier from their complex can be higher by 100 kJ/mol or more.", "search": "It's the lowest found in 32 tries with the learned potential OrbMol-v2, refined in PBE0-D3(BJ). Only the potential's own saddle, which lies close by, was followed downhill to both sides.", "check_against_measurements": "This kind of step is unchecked, as the check had no such case. A check on 9 measured activation energies (of β-hydride elimination from alkyls of B, Al and Ga, and of the decay of SiH4, Si2H6 and GeH4) missed its marks, as only 5 gave a saddle in PBE0. With ωB97M-V added for such saddles, 9 of the same cases give one, and ωB97M-V is off by a mean of 10 kJ/mol (6.3%), and most on Si2H6, whose saddle lies under its products. Its changes between like molecules are 83% off, and too few are clear for a verdict.", "from_the_separate_reactants_to_the_saddle_without_tunnelling": {"enthalpy_at_298_K_kJ_per_mol": {"ωB97M-V": 140.3, "PBE0-D3(BJ)": 123.8, "r²SCAN-D4": 114.3, "ωB97M(2)": 124.3, "CCSD(T)": 125.2}, "agreement": "The 5 values agree on its sign. They span 26 kJ/mol, or 19% of ωB97M-V's.", "its_parts_kJ_per_mol": {"ωB97M-V electronic energy": 145.4, "spin–orbit shift": 0.0, "PBE0-D3(BJ) zero-point energy": 0.5, "heating to 298 K": -5.6}, "PBE0-D3(BJ)_entropy_at_298_K_J_per_mol_K": -161, "ωB97M-V_Gibbs_energy_at_1_bar_kJ_per_mol": {"298 K": 188, "500 K": 221, "700 K": 253}, "D3(BJ)_dispersion's_part_of_PBE0's_value_kJ_per_mol": -16.4}, "saddle_in_PBE0-D3(BJ)": {"imaginary_wavenumber_cm⁻¹": 1347, "breaking": [{"bond": "N–H", "length_Å": 1.294, "order": 0.41}, {"bond": "Ti–C", "length_Å": 2.59, "order": 0.31}], "forming": [{"bond": "C–H", "length_Å": 1.361, "order": 0.44}, {"bond": "Ti–N", "length_Å": 2.229, "order": 0.5}], "moving_hydrogen's_intrinsic_charge_e": 0.24, "centre's_intrinsic_charge_e": 1.23, "atoms_Å": "Ti 0.000 0.000 0.000; C 1.872 -1.440 0.515; C 0.913 -2.170 -0.218; C -0.233 -2.299 0.595; C 0.000 -1.608 1.792; C 1.308 -1.077 1.741; H 2.855 -1.155 0.178; H 1.037 -2.566 -1.213; H -1.138 -2.824 0.341; H -0.694 -1.500 2.608; H 1.775 -0.468 2.497; C -2.306 -0.328 -0.476; C -1.621 -0.902 -1.572; C -0.949 0.118 -2.243; C -1.217 1.338 -1.577; C -2.087 1.062 -0.512; H -2.910 -0.853 0.247; H -1.596 -1.947 -1.833; H -0.308 -0.015 -3.097; H -0.830 2.310 -1.842; H -2.502 1.782 0.171; C -0.827 0.979 1.840; H -0.137 0.894 2.680; H -1.021 2.039 1.682; H -1.768 0.500 2.126; C 1.405 2.077 0.647; H 0.614 2.811 0.499; H 1.524 1.881 1.708; H 2.337 2.541 0.294; N 1.653 0.461 -1.422; H 1.651 1.185 -0.350; H 1.474 1.061 -2.212; H 2.326 -0.241 -1.680"}}, "rates": {"method": "Transition-state theory for this one path, with no tunnelling or recrossing, for a free precursor molecule in 100 Pa of the co-reactant. It's capped where the step or its reverse would outrun the collisions of hard spheres 5 Å across. Where the two bind by over about 90 kJ/mol, most of the precursor can be held as their complex, and reacts more slowly than this. It's the forward rate alone, in the high-pressure limit, so a small molecule at a reactor's pressure can be far slower, and a surface far faster. The rates aren't checked against measurements, and an error of 10 kJ/mol changes one 8-fold at 300 °C. The methods share their entropies, whose error can be tenfold too, and isn't in the spread.", "200 °C": {"log10_of_the_rate_per_s": {"ωB97M-V": -13.9, "PBE0-D3(BJ)": -12.1, "r²SCAN-D4": -11.1, "ωB97M(2)": -12.2, "CCSD(T)": -12.3}, "spread_across_methods_in_powers_of_ten": 2.9, "in_ωB97M-V": {"set_by": "the saddle", "ΔH_kJ_per_mol": 141, "log10_of_the_prefactor_of_exp(−ΔH/RT)_per_s": 1.6}}, "300 °C": {"log10_of_the_rate_per_s": {"ωB97M-V": -11.2, "PBE0-D3(BJ)": -9.7, "r²SCAN-D4": -8.8, "ωB97M(2)": -9.7, "CCSD(T)": -9.8}, "spread_across_methods_in_powers_of_ten": 2.4, "in_ωB97M-V": {"set_by": "the saddle", "ΔH_kJ_per_mol": 141, "log10_of_the_prefactor_of_exp(−ΔH/RT)_per_s": 1.7}}, "400 °C": {"log10_of_the_rate_per_s": {"ωB97M-V": -9.2, "PBE0-D3(BJ)": -7.9, "r²SCAN-D4": -7.2, "ωB97M(2)": -7.9, "CCSD(T)": -8.0}, "spread_across_methods_in_powers_of_ten": 2.0, "in_ωB97M-V": {"set_by": "the saddle", "ΔH_kJ_per_mol": 142, "log10_of_the_prefactor_of_exp(−ΔH/RT)_per_s": 1.8}}}, "species": [{"species": "TiCp2Me2", "name": "bis(cyclopentadienyl)dimethyltitanium", "formula": "C12H16Ti", "spin": "singlet", "starts_relaxed": {"by the learned potential": 32, "by DFT, until clearly higher": 1}, "in_PBE0-D3(BJ)": {"bonds_to_the_centre": [{"ligand": "Cp", "count": 2, "binds": "by 5 of its 5 possible donor atoms", "distances_Å": {"Ti–C": [2.365, 2.377, 2.396, 2.401, 2.41]}, "sum_of_those_bonds'_orders": 1.2, "ligand's_intrinsic_charge_e": -0.28}, {"ligand": "Me", "count": 2, "distances_Å": {"Ti–C": 2.148}, "bond_order": 0.8, "relaxed_force_constant_N_per_m": 155, "ligand's_intrinsic_charge_e": -0.35}], "angles_degrees": {"C–Ti–C": [92], "C–Ti–Cp": [105, 106], "Cp–Ti–Cp": [135]}, "centre's_charge_e": {"intrinsic": 1.25, "Bader": 1.82}, "dipole_moment_D": 1.71, "highest_filled_level_eV": -6.64, "orbital_gap_eV": 5.25, "zero_point_energy_kJ_per_mol": 635.1, "entropy_at_298_K_J_per_mol_K": 463, "strongest_harmonic_infrared_bands_[cm⁻¹,km/mol]": [[836, 298], [1048, 38], [3027, 48], [3111, 31], [3129, 55]], "atoms_Å": "Ti 0.000 0.000 0.000; C 2.167 -1.033 0.050; C 1.310 -1.856 -0.700; C 0.302 -2.339 0.166; C 0.554 -1.825 1.451; C 1.698 -1.013 1.378; H 3.016 -0.487 -0.329; H 1.402 -2.078 -1.750; H -0.505 -3.001 -0.103; H -0.042 -2.000 2.331; H 2.116 -0.437 2.187; C -2.225 0.127 -0.894; C -1.474 -0.725 -1.720; C -0.451 0.043 -2.321; C -0.589 1.371 -1.875; C -1.677 1.420 -0.989; H -3.057 -0.163 -0.271; H -1.644 -1.779 -1.867; H 0.293 -0.317 -3.014; H 0.046 2.199 -2.144; H -2.006 2.288 -0.441; C -1.099 0.434 1.794; H -0.414 0.478 2.644; H -1.600 1.400 1.703; H -1.861 -0.319 2.014; C 1.241 1.737 0.239; H 0.617 2.633 0.272; H 1.805 1.672 1.171; H 1.959 1.858 -0.578"}}, {"species": "NH3", "name": "ammonia", "formula": "H3N", "smiles": "N", "spin": "singlet"}, {"species": "TiCp2Me(NH2)", "name": "amidobis(cyclopentadienyl)(methyl)titanium", "formula": "C11H15NTi", "spin": "singlet", "starts_relaxed": {"by the learned potential": 32, "by DFT, until clearly higher": 2}, "in_PBE0-D3(BJ)": {"bonds_to_the_centre": [{"ligand": "Cp", "count": 2, "binds": "by 5 of its 5 possible donor atoms", "distances_Å": {"Ti–C": [2.383, 2.387, 2.392, 2.394, 2.405]}, "sum_of_those_bonds'_orders": 1.2, "ligand's_intrinsic_charge_e": -0.29}, {"ligand": "Me", "count": 1, "distances_Å": {"Ti–C": 2.18}, "bond_order": 0.8, "relaxed_force_constant_N_per_m": 144, "ligand's_intrinsic_charge_e": -0.35}, {"ligand": "NH2", "count": 1, "distances_Å": {"Ti–N": 1.922}, "bond_order": 1.05, "relaxed_force_constant_N_per_m": 288, "ligand's_intrinsic_charge_e": -0.3}], "angles_degrees": {"C–Ti–Cp": [104], "C–Ti–N": [95], "Cp–Ti–Cp": [134], "Cp–Ti–N": [107]}, "centre's_charge_e": {"intrinsic": 1.23, "Bader": 1.87}, "dipole_moment_D": 1.42, "highest_filled_level_eV": -6.55, "orbital_gap_eV": 5.81, "zero_point_energy_kJ_per_mol": 611.8, "entropy_at_298_K_J_per_mol_K": 450, "strongest_harmonic_infrared_bands_[cm⁻¹,km/mol]": [[494, 73], [827, 250], [840, 39], [1558, 54], [3027, 44]], "atoms_Å": "Ti 0.000 0.000 0.000; C 0.603 2.044 -1.092; C -0.782 2.104 -0.861; C -0.994 2.100 0.527; C 0.271 2.069 1.160; C 1.254 2.030 0.160; H 1.089 1.982 -2.053; H -1.555 2.100 -1.612; H -1.953 2.141 1.018; H 0.447 2.069 2.223; H 2.318 1.983 0.318; C 0.452 -1.784 1.533; C -0.451 -2.277 0.572; C -1.663 -1.572 0.709; C -1.504 -0.632 1.739; C -0.193 -0.765 2.252; H 1.465 -2.118 1.680; H -0.234 -3.038 -0.161; H -2.545 -1.696 0.101; H -2.255 0.059 2.086; H 0.237 -0.189 3.055; C 2.067 -0.585 -0.365; H 2.739 -0.423 0.482; H 2.094 -1.646 -0.625; H 2.451 -0.022 -1.218; N -0.641 -0.550 -1.726; H -0.973 -1.472 -1.960; H -0.624 0.015 -2.561"}}, {"species": "CH4", "name": "methane", "formula": "CH4", "smiles": "C", "spin": "singlet"}], "run_times": ["search over shapes, conformers and spins, with the learned potential OrbMol-v2, 4 runs (4 to 29 atoms): 11 to 329 s each on 4 vCPUs (AMD EPYC).", "PBE0-D3(BJ) relaxations and vibrations, in the DFT code, 2 runs (28 to 29 atoms): 132 to 282 s each on 16 vCPUs (AMD EPYC).", "single points in four functionals, with PBE0's charges and bond orders, in the DFT code, 3 runs (28 to 33 atoms): 183 to 294 s each on 16 vCPUs (AMD EPYC).", "PBE0-D3(BJ) relaxations and vibrations, in the DFT code, 2 runs (4 to 5 atoms): 7 s each on 4 vCPUs (AMD EPYC).", "single points in four functionals, with PBE0's charges and bond orders, in the DFT code, 2 runs (4 to 5 atoms): 14 to 15 s each on 4 vCPUs (AMD EPYC).", "CCSD(T) in a triple-zeta basis, and MP2 in a quadruple-zeta one, in the DFT code, 2 runs (28 to 29 atoms): 58 to 60 s each on one H200.", "CCSD(T) in a triple-zeta basis, and MP2 in a quadruple-zeta one, in the DFT code, 2 runs (4 to 5 atoms): 3 to 5 s each on 4 vCPUs (AMD EPYC).", "search for the saddle point, with the learned potential OrbMol-v2 (33 atoms): 1,321 s on 4 vCPUs (AMD EPYC).", "PBE0-D3(BJ) saddle search and vibrations, in the DFT code (33 atoms): 237 s on 16 vCPUs (AMD EPYC).", "CCSD(T) in a triple-zeta basis, and MP2 in a quadruple-zeta one, in the DFT code (33 atoms): 121 s on one H100."]}